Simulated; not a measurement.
{"property": "formation energy and charge levels of a defect in a 2D semiconductor or insulator", "host": "monolayer MoSe₂ (2H)", "formula": "MoSe2", "defect": "an adatom of Sc", "symbol": "Sc_ad", "series": ["Adatoms on monolayer MoSe₂, with what is put in changing", "Monolayers with Sc as an adatom, with the host changing"], "method": "Plane-wave PAW DFT in our DFT code, on a free-standing monolayer that repeats only in its plane, with no symmetry and no vibrations. r²SCAN+rVV10 made 97 rough relaxations in a cell of 48 sites at one k-point, from different sites, remade bonds, random moves and net spins, and from the lowest neutral shapes among 120 relaxations in the learned potential PET-MAD and in another. r²SCAN+rVV10 relaxed the lowest few at each charge in the main cell of 108 sites at Γ, and HSE06, which has no dispersion here, relaxed the lowest few of those, and each charge's shape at the next. r²SCAN+rVV10 also tried HSE06's lowest. rev-vdW-DF2 relaxed only r²SCAN+rVV10's lowest, or failing that HSE06's. Each of these three functionals has its own lattice, which is held. Forces were brought under 0.025 eV/Å. The charges from −2 to +2 were tried. The screened hybrid is a single point on HSE06's structure. It is r²SCAN with a share of exact exchange that follows the sheet's calculated screening, from 6% at short range to 100% at long range. Spin–orbit coupling is only in the values that name it, which are single points with any moment along the normal. Each listed charge's lowest state in the main cell was tested by our DFT code's search for lower electronic states. A charged cell is corrected to a lone defect by our own form of the dielectric-slab correction (after Komsa and others, Phys. Rev. X 4, 031044), with r²SCAN+rVV10's static polarisabilities and the far atoms' potentials.", "lab_check_and_known_error": "This kind missed its lab check for levels, sites and ionisation energies, and passed it for the type of doping. The levels were measured by tunnelling in Mo and W dichalcogenides on substrates, while these sheets are free, and are themselves uncertain by 0.1 to 0.35 eV. With spin–orbit shifts added, HSE06's one-electron levels missed 21 measured depths by 0.30 eV on average (14% of the gap, against a mark of 10%), mostly by being shallower, and ordered 87% of clearly different pairs rightly. Its charge transition levels missed 12 by 0.29 eV (15%), the screened hybrid's by 0.27 (14%), and both ordered only 55% rightly. HSE06 had the measured type of doping in 24 of 26 cases, and the site, shape or spin in 10 of 14, some of them measured on thicker crystals, and two hosts' ionisation energies missed by 3% on average. Before doubtful measurements were set aside those were 25 of 29, 10 of 15 and, for three hosts, 6%. No formation energy was checked against a measurement. In r²SCAN+rVV10, and mostly in Mo and W dichalcogenides, a cell about twice as large moved formation energies and levels by 0.02 eV on average (under 1% of the mean energy or gap), though a shallow carrier's can move by 0.2. In that functional VASP repeated 49 formation energies to 0.02 eV on average (0.7% of their mean size), and 99 levels to under 0.01 eV (0.3% of the gap). In 59 cases from across this kind, a search with three times the starts found an HSE06 state that was over 0.1 eV lower (4% of a typical gap) at 10 of 195 charges, by up to 0.85 eV, though at none in a Mo or W dichalcogenide.", "definitions": "A defect counts as named while its guests stay near their sites and no other atom leaves its own by most of a bond. Other defects of the same atoms, such as swaps, weren't searched in full. Charge transition levels are thermodynamic, between the lowest shapes and spins found at each charge, and include the weakly screened energy of charging a sheet in vacuum. Of the band gaps, only the screened hybrid's and G₀W₀'s have that energy too, so a level just beyond another method's edge (a negative depth) can be inside a free sheet's gap. The screened hybrid's depths can be a few tenths of an eV too large, as its gap is mostly wider than G₀W₀'s and lacks spin–orbit coupling. A substrate or a dielectric would narrow the gap, and make donors and acceptors shallower. A carrier spreads over the cell if its mean weight on the outer half of the atoms is over 60% of that on all. A charge that is only such a carrier isn't counted, and a method that doesn't hold a charge has no value for its levels. A defect that is positive at mid-gap acts as a donor, and one that is negative as an acceptor, while a neutral one may still be a deep trap. There two charges are given where a level lies within 0.1 eV, and a neutral defect's spread carrier counts as given up. The screening length is 2π times the in-plane polarisability. One-electron levels are Kohn–Sham eigenvalues above that method's valence band, aligned by the far atoms with no charge correction. They're among the ten bands on either side of the last filled one, less those that spread over the cell. Without spin or spin–orbit coupling each holds two electrons. HSE06's solid reservoirs have r²SCAN+rVV10's cells, which are scaled to its own minimum unless they hold layers, chains or molecules. In a limit that is rich in one of the host's elements, the monolayer sets the other's, and no further compound is considered. A method in which the monolayer is unstable against its elements has no such limits. Heights count from the bent sheet, and nearest atoms are in Å from the defect's middle, with z along the normal. Moments are Hirshfeld's. A small v is a vacancy.", "notes": ["In HSE06 and r²SCAN+rVV10 neutral Sc_ad is metastable, since the same atoms are lower as another defect, which is described at the end. No barrier between them was calculated, and no other neutral value is of that form.", "Sc_ad(0) is counted, in r²SCAN+rVV10 and the runs that start from it, with a net spin of 3 μB.", "Sc_ad(0) has another spin within 0.05 eV in HSE06, so its spin is undecided.", "Sc_ad(0) has opposed moments in HSE06, which favours them, so it may be a broken-symmetry stand-in for the true spin state. Its largest moment is 1.4 μB there, and 1.4 in r²SCAN+rVV10.", "Sc_ad(-1) has another spin within 0.05 eV in HSE06, so its spin is undecided.", "In r²SCAN+rVV10 the level to the charge -2 lies well inside the conduction band, and isn't listed."], "host_values": {"lattice_constants_Å": {"HSE06": [3.281], "r²SCAN+rVV10": [3.304], "rev-vdW-DF2": [3.304]}, "bonds_in_HSE06_Å": {"Mo–Se": [2.51]}, "band_gap_eV": {"HSE06": 1.98, "screened hybrid": 2.44, "r²SCAN+rVV10": 1.57, "rev-vdW-DF2": 1.49, "r²SCAN+rVV10 with spin–orbit coupling": 1.46, "G₀W₀ from r²SCAN, on HSE06's structure": 2.18}, "valence_band_from_the_vacuum_eV": {"HSE06": -5.72, "screened hybrid": -5.99, "r²SCAN+rVV10": -5.58, "rev-vdW-DF2": -5.53, "r²SCAN+rVV10 with spin–orbit coupling": -5.48}, "static_screening_length_in_r²SCAN+rVV10_Å": 49.5, "carriers_trapped_by_the_perfect_sheet": {"about": "In the same cells and methods, the sheet with no defect was searched for a pair of holes or of electrons that traps itself, from joined atoms and broken bonds, and in HSE06 for a single carrier, from a few distortions. A positive depth means that they are lower trapped than in the band, and a negative one that the state is metastable. No barrier to trapping was calculated, and none of this was checked against a measurement.", "states": [{"carriers": "an electron", "structure_in_HSE06": "No bond is made or broken. The largest moment is 0.53 μB, on Mo.", "transition": "(0/-1)", "below_the_conduction_band_eV": {"HSE06": -0.29, "screened hybrid": -0.07}}]}, "formation_energy_eV_per_formula_unit": {"HSE06": -2.31, "r²SCAN+rVV10": -2.05, "rev-vdW-DF2": -1.85}}, "formation_energy_when_neutral_eV": {"caution": "Some of these results are doubtful; see the notes after them.", "from hcp Sc": {"HSE06": 2.34, "r²SCAN+rVV10": 2.14, "rev-vdW-DF2": 2.19}, "notes_on_the_results": {"caution": ["At the charge 0, r²SCAN+rVV10 has another shape or spin than HSE06, and rev-vdW-DF2 starts from that. At the charge 0 the same atoms were 0.9 eV lower as another defect, in HSE06, which isn't counted."]}}, "energy_released_as_the_free_neutral_atom_joins_the_sheet_eV": {"HSE06": 1.2, "r²SCAN+rVV10": 2.02, "rev-vdW-DF2": 1.92}, "charge_with_the_Fermi_level_at_mid_gap": {"HSE06": "+1", "screened hybrid": "+1", "r²SCAN+rVV10": "+1", "rev-vdW-DF2": "+1 or 0"}, "charges_stable_within_the_gap": {"HSE06": [2, 1, 0], "screened hybrid": [2, 1, 0, -1]}, "charge_transition_levels": [{"transition": "(+2/+1)", "from_the_vacuum_eV": {"HSE06": -5.29, "screened hybrid": -5.46, "r²SCAN+rVV10": -5.52, "rev-vdW-DF2": -5.59, "r²SCAN+rVV10 with spin–orbit coupling": -5.52}, "above_the_valence_band_eV": {"HSE06": 0.43, "screened hybrid": 0.53, "r²SCAN+rVV10": 0.06, "rev-vdW-DF2": -0.06, "r²SCAN+rVV10 with spin–orbit coupling": -0.04}, "below_the_conduction_band_eV": {"HSE06": 1.54, "screened hybrid": 1.91, "r²SCAN+rVV10": 1.51, "rev-vdW-DF2": 1.55, "r²SCAN+rVV10 with spin–orbit coupling": 1.5}}, {"transition": "(+1/0)", "caution": "Some of these results are doubtful; see the notes after them.", "from_the_vacuum_eV": {"HSE06": -4.42, "screened hybrid": -4.33, "r²SCAN+rVV10": -4.54, "rev-vdW-DF2": -4.72, "r²SCAN+rVV10 with spin–orbit coupling": -4.54}, "above_the_valence_band_eV": {"HSE06": 1.3, "screened hybrid": 1.65, "r²SCAN+rVV10": 1.04, "rev-vdW-DF2": 0.81, "r²SCAN+rVV10 with spin–orbit coupling": 0.94}, "below_the_conduction_band_eV": {"HSE06": 0.67, "screened hybrid": 0.79, "r²SCAN+rVV10": 0.53, "rev-vdW-DF2": 0.68, "r²SCAN+rVV10 with spin–orbit coupling": 0.52}, "notes_on_the_results": {"caution": ["At the charge 0, r²SCAN+rVV10 has another shape or spin than HSE06, and rev-vdW-DF2 starts from that. At the charge 0 the same atoms were 0.9 eV lower as another defect, in HSE06, which isn't counted."]}}, {"transition": "(0/-1)", "caution": "Some of these results are doubtful; see the notes after them.", "from_the_vacuum_eV": {"HSE06": -3.62, "screened hybrid": -3.85, "r²SCAN+rVV10": -3.84, "rev-vdW-DF2": -4.0, "r²SCAN+rVV10 with spin–orbit coupling": -3.83}, "above_the_valence_band_eV": {"HSE06": 2.1, "screened hybrid": 2.14, "r²SCAN+rVV10": 1.74, "rev-vdW-DF2": 1.53, "r²SCAN+rVV10 with spin–orbit coupling": 1.65}, "below_the_conduction_band_eV": {"HSE06": -0.13, "screened hybrid": 0.3, "r²SCAN+rVV10": -0.17, "rev-vdW-DF2": -0.04, "r²SCAN+rVV10 with spin–orbit coupling": -0.18}, "notes_on_the_results": {"caution": ["In HSE06 the perfect sheet's own level for trapped electrons is deeper than this one or within 0.2 eV of it, so in this step the defect holds them little better, if at all. At the charge 0, r²SCAN+rVV10 has another shape or spin than HSE06, and rev-vdW-DF2 starts from that. At the charge 0 the same atoms were 0.9 eV lower as another defect, in HSE06, which isn't counted. At the charge -1 the same atoms were 1.2 eV lower as another defect, in r²SCAN+rVV10's rough search, which isn't counted."]}}], "agreement_of_the_methods": "HSE06, r²SCAN+rVV10 and rev-vdW-DF2 agree on the sign of the formation energy from the elements, and span 0.20 eV, or 9% of the largest. HSE06, screened hybrid, r²SCAN+rVV10 and rev-vdW-DF2 agree on its charge at mid-gap, though a level lies close to there. From the vacuum, the 4 functionals' (+2/+1) levels span 0.30 eV, or 15% of HSE06's gap. From the vacuum, the 4 functionals' (+1/0) levels span 0.39 eV, or 20% of HSE06's gap. From the vacuum, the 4 functionals' (0/-1) levels span 0.38 eV, or 19% of HSE06's gap.", "states": [{"charge": 2, "method": "HSE06", "net_spin_μB": 1, "structure": "One Sc lies 1.74 Å beyond the sheet's outer plane of atoms, in line with a site of Mo along the normal, with 3 Se at 2.61 and 2.63 (×2) Å and 1 Mo at 3.35 Å.", "largest_moments_μB": ["Sc 0.86"], "Bader_charges_e": ["Sc +1.48"], "one_electron_levels_in_the_gap_eV": {"HSE06": ["1.57: up, empty, 41% on Mo, 31% on Se, 28% on Sc", "1.66: up, empty, 41% on Sc, 34% on Mo, 25% on Se", "1.80: up, empty, 42% on Mo, 30% on Se, 28% on Sc", "1.87: up, empty, 47% on Mo, 35% on Se, 18% on Sc", "1.70: down, empty, 54% on Mo, 30% on Se, 17% on Sc", "1.82: down, empty, 44% on Mo, 30% on Se, 25% on Sc", "1.90 (×2): down, empty, 60% on Mo, 30% on Se, 11% on Sc", "1.93: down, empty, 52% on Mo, 36% on Se, 12% on Sc", "1.97: down, empty, 53% on Mo, 38% on Se, 9% on Sc"], "r²SCAN+rVV10 with spin–orbit coupling": ["0.20: filled", "0.92: empty", "1.06: empty", "1.14: empty", "1.19: empty", "1.24: empty", "1.29 (×2): empty", "1.33: empty", "1.43 (×2): empty"]}, "charge_correction_eV": 3.47, "nearest_atoms": ["Sc 0.00 0.00 3.44", "Se 0.00 1.95 1.71", "Se -1.70 -0.99 1.71", "Se 1.71 -1.00 1.71", "Mo 0.00 -0.02 0.10"]}, {"charge": 1, "method": "HSE06", "net_spin_μB": 2, "structure": "One Sc lies 1.76 Å beyond the sheet's outer plane of atoms, in line with a site of Mo along the normal, with 3 Se at 2.62 Å and 1 Mo at 3.41 Å.", "largest_moments_μB": ["Sc 1.25", "Mo 0.10", "Mo 0.10", "Mo 0.10", "Mo 0.10", "Mo 0.10", "Mo 0.10"], "Bader_charges_e": ["Sc +1.25"], "one_electron_levels_in_the_gap_eV": {"HSE06": ["1.12 (×2): up, filled, 60% on Sc, 22% on Mo, 19% on Se", "1.82: up, empty, 49% on Mo, 30% on Se, 20% on Sc"], "r²SCAN+rVV10 with spin–orbit coupling": ["0.97 (×2): filled", "1.32: empty"]}, "charge_correction_eV": 0.96, "nearest_atoms": ["Sc 0.00 0.00 3.43", "Se 0.00 1.93 1.67", "Se 1.67 -0.97 1.67", "Se -1.67 -0.97 1.67", "Mo 0.00 0.00 0.03"], "next_states_found": [{"higher_by_eV": {"HSE06": 0.14}, "net_spin_μB": 2, "structure": "One Sc lies 1.32 Å beyond the sheet's outer plane of atoms, in a hollow, with 3 Se at 2.44 Å and 3 Mo at 3.47 Å."}, {"higher_by_eV": {"HSE06": 0.24}, "net_spin_μB": 0, "structure": "One Sc lies 1.31 Å beyond the sheet's outer plane of atoms, in a hollow, with 3 Se at 2.40 and 2.46 (×2) Å and 3 Mo at 3.44 (×2) and 3.51 Å. Its moments are opposed (a broken-symmetry state), so this isn't a true gap between multiplets."}]}, {"charge": 0, "method": "HSE06", "net_spin_μB": 1, "structure": "One Sc lies 1.84 Å beyond the sheet's outer plane of atoms, in line with a site of Mo along the normal, with 3 Se at 2.66 and 2.71 (×2) Å and 1 Mo at 3.44 Å.", "largest_moments_μB": ["Sc 1.39", "Mo -0.56", "Mo -0.36", "Mo 0.17", "Mo 0.14", "Mo 0.11", "Mo -0.05"], "Bader_charges_e": ["Sc +1.03"], "one_electron_levels_in_the_gap_eV": {"HSE06": ["0.08: up, filled, 74% on Mo, 26% on Se", "0.54: up, filled, 76% on Sc, 12% on Mo, 12% on Se", "1.43: up, filled, 56% on Sc, 22% on Se, 21% on Mo", "1.16: down, filled, 68% on Mo, 30% on Se"], "r²SCAN+rVV10 with spin–orbit coupling": ["1.14 (×2): filled", "1.22: filled"]}, "nearest_atoms": ["Sc 0.00 0.00 3.54", "Se 1.72 -0.98 1.77", "Se -1.73 -0.90 1.68", "Se -0.05 1.98 1.70", "Mo 0.10 -0.02 0.10"], "next_states_found": [{"higher_by_eV": {"HSE06": 0.04}, "net_spin_μB": 3, "structure": "One Sc lies 1.80 Å beyond the sheet's outer plane of atoms, in line with a site of Mo along the normal, with 3 Se at 2.62 Å and 1 Mo at 3.41 Å."}, {"higher_by_eV": {"HSE06": 0.09}, "net_spin_μB": 3, "structure": "One Sc lies 1.50 Å beyond the sheet's outer plane of atoms, in line with a site of Mo along the normal, with 3 Se at 2.50 Å and 1 Mo at 3.04 Å."}]}, {"charge": -1, "method": "HSE06", "net_spin_μB": 0, "structure": "One Sc lies 1.24 Å beyond the sheet's outer plane of atoms, in a hollow, with 3 Se at 2.39 Å and 3 Mo at 3.37 Å.", "Bader_charges_e": ["Sc +1.48"], "one_electron_levels_in_the_gap_eV": {"HSE06": ["0.16: filled, 71% on Mo, 29% on Se", "1.24 (×2): filled, 54% on Mo, 31% on Se, 15% on Sc"], "r²SCAN+rVV10 with spin–orbit coupling": ["0.10 (×2): filled", "1.11 (×4): filled"]}, "charge_correction_eV": 0.61, "nearest_atoms": ["Sc 0.00 0.00 3.00", "Se 1.87 1.08 1.97", "Se -1.87 1.08 1.97", "Se 0.00 -2.16 1.97", "Mo 0.00 1.76 0.13", "Mo 1.52 -0.89 0.13", "Mo -1.53 -0.88 0.12"], "next_states_found": [{"higher_by_eV": {"HSE06": 0.04}, "net_spin_μB": 4, "structure": "One Sc lies 1.77 Å beyond the sheet's outer plane of atoms, in line with a site of Mo along the normal, with 3 Se at 2.65 Å and 1 Mo at 3.38 Å."}, {"higher_by_eV": {"HSE06": 0.05}, "net_spin_μB": 2, "structure": "One Sc lies 1.78 Å beyond the sheet's outer plane of atoms, in line with a site of Mo along the normal, with 3 Se at 2.65 and 2.67 (×2) Å and 1 Mo at 3.39 Å. Its moments are opposed (a broken-symmetry state), so this isn't a true gap between multiplets."}]}], "lowest_neutral_shapes_of_the_search": [{"method": "r²SCAN+rVV10, roughly, in the small cell", "above_the_lowest_eV": 0.0, "net_spin_μB": 3, "structure": "One Sc lies 1.81 Å beyond the sheet's outer plane of atoms, in line with a site of Mo along the normal, with 3 Se at 2.63 Å and 1 Mo at 3.44 Å."}, {"method": "r²SCAN+rVV10, roughly, in the small cell", "above_the_lowest_eV": 0.04, "net_spin_μB": 1, "structure": "One Sc lies 1.27 Å beyond the sheet's outer plane of atoms, in a hollow, with 3 Se at 2.42 Å and 3 Mo at 3.42 (×2) and 3.46 Å."}, {"method": "r²SCAN+rVV10, roughly, in the small cell", "above_the_lowest_eV": 0.07, "net_spin_μB": 3, "structure": "One Sc lies 1.53 Å beyond the sheet's outer plane of atoms, in line with a site of Mo along the normal, with 3 Se at 2.52 Å and 1 Mo at 3.08 Å."}, {"method": "r²SCAN+rVV10, roughly, in the small cell", "above_the_lowest_eV": 0.33, "net_spin_μB": 3, "structure": "One Sc lies 1.81 Å beyond the sheet's outer plane of atoms, in a hollow, with 3 Se at 2.63 and 2.65 (×2) Å."}], "the_same_neutral_atoms_as_another_defect": {"lower_by_eV": {"HSE06": 0.91, "r²SCAN+rVV10": 0.67}, "method": "HSE06", "net_spin_μB": 1, "structure": "One Se lies 3.03 Å beyond the sheet's outer plane of atoms, leaning from its nearest atom, with 1 Sc at 2.30 Å. One Sc lies 0.85 Å outwards and 0.42 Å sideways from a site of Se, with 5 Se at 2.30, 2.94 (×2) and 3.33 (×2) Å and 3 Mo at 3.09 (×2) and 3.38 Å."}, "run_times": ["r²SCAN+rVV10 single point in our DFT code (48 atoms): 16 s on 4 vCPUs (AMD EPYC).", "r²SCAN+rVV10 rough relaxations of the search, up to eight in turn, in our DFT code, 18 runs (49 atoms): 114 to 21,395 s each on 4 vCPUs (AMD EPYC, Intel Xeon).", "relaxations with a learned potential, and not DFT (49 atoms): 8 s on one shared H100.", "relaxations with the learned potential PET-MAD, and not DFT (49 atoms): 75 s on 16 vCPUs (Intel Xeon).", "r²SCAN+rVV10 single point in our DFT code, 6 runs (108 to 109 atoms): 37 to 263 s each on 16 vCPUs (AMD EPYC, AMD EPYC 9755, Intel Xeon 6975P-C).", "r²SCAN+rVV10 relaxation in our DFT code, 18 runs (109 atoms): 92 to 703 s each on 16 vCPUs (AMD EPYC, Intel Xeon).", "HSE06 single point in our DFT code (108 atoms): 18 s on one H200.", "HSE06 relaxation in our DFT code, 15 runs (109 atoms): 15 to 58 s each on one H100.", "r²SCAN+rVV10 search for a lower electronic state in our DFT code, 8 runs (109 atoms): 235 to 1,148 s each on 16 vCPUs (AMD EPYC, AMD EPYC 9755, Intel Xeon, Intel Xeon 6975P-C).", "HSE06 search for a lower electronic state in our DFT code, 7 runs (109 atoms): 52 to 153 s each on one H100.", "screened hybrid single point in our DFT code (108 atoms): 23 s on one H200.", "screened hybrid single point with a search for a lower electronic state in our DFT code, 4 runs (109 atoms): 49 to 269 s each on one H100.", "rev-vdW-DF2 single point in our DFT code (108 atoms): 30 s on 16 vCPUs (AMD EPYC).", "rev-vdW-DF2 relaxation with a search for a lower electronic state in our DFT code, 4 runs (109 atoms): 92 to 583 s each on 16 vCPUs (AMD EPYC 9755, Intel Xeon 6975P-C).", "r²SCAN+rVV10 spin–orbit single point in our DFT code (108 atoms): 14 s on one H200.", "r²SCAN+rVV10 spin–orbit single point with a search for a lower electronic state in our DFT code, 4 runs (109 atoms): 20 to 97 s each on one H100."]}